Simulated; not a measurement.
{"formula": "TlUSe2Cl", "space_group": "P2_1/m", "property": "electric field gradients and quadrupole couplings", "method": {"name": "r²SCAN+rVV10", "program": "dft", "known_error": "In our tests on 74 crystals, none a known magnet or with a U, 83 quadrupole couplings lay typically 10% from the measured ones, but small ones can be far off, and in four salts with nearly degenerate d orbitals Fe's Mössbauer splittings were mostly 1.6 to 3 times too large."}, "notes": ["The gradients are for atoms at rest. Vzz is the tensor's principal value of largest size. A coupling is the size of eQVzz/h, for the isotope's tabulated quadrupole moment Q (Stone, IAEA, INDC(NDS)-0833, 2021). A site's number counts its element's sites in the structure's order.", "Spin–orbit coupling is left out, which can move the gradients at and beside Tl and U. In our tests it moved some heavy elements' by next to nothing, and Bi's in Bi₂Se₃ by over half.", "We haven't compared a gradient at Tl with measurement, so the known error doesn't cover it.", "The gradients are those of the magnetic state, whose order, uneven filling of the orbitals or slight distortion can give a site a gradient or an asymmetry that the structure's symmetry forbids. Where it makes a site's atoms differ, the largest is given. An NQR line leaves out the hyperfine field of that order, which would split it.", "The remaining notes are on the crystal's structure and ground state.", "A partly filled 5f shell has several states in r²SCAN, and a calculation can end in one that is up to 0.1 eV per atom above the lowest, with another gap and another ranking of the magnetic orders.", "The ground state's moments on uranium are the spins alone, without the orbital moments that spin–orbit coupling brings. The real moments on uranium, and their order, may be quite different, or they may vanish.", "r²SCAN puts the filled 5f levels of uranium too high and the empty ones too low, so the real gap may be much wider than r²SCAN's. The ground state leaves out spin–orbit coupling, which may narrow or close its gap.", "r²SCAN+rVV10 can choose the wrong magnetic order, or give one to a crystal that really has none."], "caution": "The crystal's structure or ground state is in some doubt; see the notes after the results.", "values": {"sites": {"Tl": {"Vzz_1e21_V_per_m2": -3.77, "asymmetry": 0.65}, "U": {"Vzz_1e21_V_per_m2": null}, "Se1": {"Vzz_1e21_V_per_m2": 3.18, "asymmetry": 0.69}, "Se2": {"Vzz_1e21_V_per_m2": 2.83, "asymmetry": 0.56}, "Cl": {"Vzz_1e21_V_per_m2": 3.5, "asymmetry": 0.14, "Vzz_axis": "towards a neighbouring U", "isotope": "35Cl", "quadrupole_coupling_size_MHz": 6.91, "highest_NQR_line_MHz": 3.47}}}, "structure": {"cell": {"a": 8.725, "b": 4.202, "c": 8.899, "beta": 105.82}, "sites": [["Tl", "2e", 0.1887, 0.25, 0.2501], ["U", "2e", 0.686, 0.25, 0.1631], ["Se", "2e", 0.116, 0.25, 0.8737], ["Se", "2e", 0.5403, 0.25, 0.8307], ["Cl", "2e", 0.7986, 0.25, 0.4626]], "relaxed_in": "r²SCAN+rVV10", "starting_structure": "a calculated one from the Alexandria database"}, "ground_state": {"method": "r²SCAN+rVV10", "program": "dft", "energy_above_hull_meV_per_atom": 29, "magnetic_order": "antiferromagnetic"}, "notes_on_the_results": {"notes": ["In 10²¹ V/m², Vzz comes out as +2.82 (asymmetry 0.22) at U. That isn't given as a value, since the f shell may be partly filled, and this calculation can't be relied on for which of its orbitals are filled.", "By Löwdin's projections, Cl's p orbital along the axis of Vzz holds 1.69 electrons, and the two across it 1.81 each on average. These counts move charge from anions to cations, so they compare only between sites with like neighbours, and to about 0.03 electron. In our tests an imbalance of under 0.2 electron followed the gradient poorly.", "The remaining notes are on the crystal's structure and ground state.", "The crystal's relaxation moved far from the starting structure.", "Against the structure on which the magnetic orders were first compared, the lowest one's relaxation strains the crystal by up to 1.9%."]}, "run_times": {"this_property": ["r²SCAN+rVV10 single point with electric field gradients (20 atoms, 72 k-points, spin-polarised): 7.4 min on 16 vCPUs (Intel Xeon).", "r²SCAN+rVV10 single point (20 atoms, 72 k-points, spin-polarised): 11 min on 16 vCPUs (Intel Xeon).", "Together these used 5.0 vCPU-hours."]}}